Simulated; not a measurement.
{"formula": "Ag4Te", "space_group": "I4/m", "property": "orbital make-up of the electronic states", "method": {"name": "r²SCAN, with Löwdin's projections of the states", "program": "our DFT code", "known_error": "In our tests on 61 crystals, our DFT code and VASP agreed within 0.05 eV on a centre and 1 point on a share nine times in ten, but another choice of orbitals often changes a share by 10 to 60% of itself, and typically moves a centre by 0.1 eV, or by 0.3 for an early metal's d and 0.7 for a metal's p."}, "notes": ["Our DFT code projects the states on free atoms' orbitals, made orthogonal by Löwdin's method, and our own script averages over energy, so counts and shares are approximate.", "A shell's centre is the mean energy of the middle 80% of its filled states, over all its element's atoms, and its marks are the means around their 10% and 90% points. Its count includes its share of the bonds, so a formally empty shell has one too.", "Energies are from the Fermi level, and states are counted down to −12 eV, or −17 for Te 5s and Te 5p. A shell may have gaps between its marks, so its centre is a mean and needn't be a level. Weight in a distant band can pull a mark far out, and the centre too.", "Densities of states are of both spins, and are converged to about 5%, except beside narrow peaks and in dips. Those at the Fermi level are averaged over about 0.1 eV, so beside a steep edge they take in its tail.", "These states are calculated without spin–orbit coupling, which would split Te 5p."], "caution": "Some of these results are doubtful; see the notes after them.", "structure": {"cell": {"a": 6.913, "c": 4.147}, "sites": [["Ag", "8h", 0.1854, 0.405, 0], ["Te", "2a", 0, 0, 0]], "relaxed_in": "r²SCAN", "starting_structure": "a calculated one from the Alexandria database"}, "values": {"filled_shells": {"Ag 4d": {"electrons_per_atom": 9.9, "centre_eV": -4.87, "lower_mark_eV": -6.1, "upper_mark_eV": -3.7}, "Te 5s": {"electrons_per_atom": 1.9, "centre_eV": -11.92, "lower_mark_eV": -12.6, "upper_mark_eV": -5.2}, "Te 5p": {"electrons_per_atom": 4.7, "centre_eV": -3.84, "lower_mark_eV": -6.6, "upper_mark_eV": -1.0}}, "states_at_the_fermi_level_per_eV_per_atom": 0.14, "mean_states_per_eV_per_atom_in_ranges_from_the_fermi_level": {"−1.5 to 0 eV": 0.26, "−0.3 to 0 eV": 0.12, "0 to 0.3 eV": 0.16, "0 to 1.5 eV": 0.26}, "shares_at_the_fermi_level_percent": {"Te 5p": 22, "Ag 4d": 10, "Te 5s": 3, "the rest": 66}, "states_at_the_fermi_level_per_eV_per_atom_of_its_element": {"Ag 4d": 0.017, "Te 5s": 0.018, "Te 5p": 0.16}}, "ground_state": {"method": "r²SCAN", "program": "our DFT code", "energy_above_hull_meV_per_atom": 98, "magnetic_order": "none"}, "notes_on_the_results": {"notes": ["Within 1.5 eV of the Fermi level the density of states, per eV and atom and averaged over about 0.1 eV, is highest (0.44) at −0.70 eV. It stays above half of that from −1.28 to −0.43 eV. Within 1.5 eV of the Fermi level it is lowest (0.12) at −0.20 eV.", "The rest of the states lies in shells that aren't named, such as most elements' outer s, or in no orbital, as between the atoms. At the Fermi level it is so large that the named shells are a poor description. Most metals' empty p shells aren't projected on, so their neighbours' counts and shares take in part of that weight."]}, "run_times": {"this_property": ["Our DFT code, r²SCAN single point with density of states (5 atoms, 10×10×10 k-mesh, 18×18×18 k-mesh for the density of states): 21 s on 16 vCPUs (AMD EPYC)."]}}